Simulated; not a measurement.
{"formula": "SiTe", "space_group": "Cmc2_1", "property": "second-order optical susceptibility", "method": {"name": "r²SCAN perturbation theory to third order, for the electrons at low frequency with the ions held, on the structure from r²SCAN+rVV10", "program": "The DFT code, with our own scripts for the figures over directions", "known_error": "In our tests on CdTe, ZnGeP₂, GaAs and ZnO, whose gaps in r²SCAN are under 1.5 eV, the largest entries were 1.2, 1.2, 1.35 and 3.2 times those measured with infrared light (ZnO's by Zu et al., arXiv:2304.14532), and a smaller entry was far rougher."}, "notes": ["The response has local fields but no excitons, and keeps r²SCAN's own gap, which is about 0.8 eV on its k-mesh, though a mesh can miss the band edges.", "d is half of χ⁽²⁾, in Voigt's notation with x, y and z along a, b and c. Symmetry, and Kleinman's at low frequency, gives the entries that aren't listed, and all change sign in the inverted crystal.", "A powder's d is Kurtz and Perry's root mean square over orientations, which ignores phase matching. The largest d is a size, without its sign.", "The values leave out spin–orbit coupling.", "The remaining notes are on the crystal's structure and ground state.", "Without spin–orbit coupling, a narrow gap in r²SCAN+rVV10 of a compound of Sb, Te, Hg or Tl can be too wide as well as too narrow."], "values": {"powder_d_pm_per_V": 266, "largest_d_with_pump_and_harmonic_polarised_alike_pm_per_V": 555, "light_polarised_for_that_d": "along c", "d_pm_per_V": {"d33": -555, "d32": -93.5, "d31": -50.8}, "refractive_indices_for_light_polarised": {"along a": 3.458, "along b": 2.995, "along c": 3.333}, "miller_ratio_pm_per_V": 0.294}, "structure": {"cell": {"a": 3.839, "b": 14.69, "c": 4.066}, "sites": [["Si", "4a", 0, 0.0414, 0], ["Te", "4a", 0, 0.3496, 0.3936]], "relaxed_in": "r²SCAN+rVV10", "starting_structure": "a calculated one from the Alexandria database"}, "ground_state": {"method": "r²SCAN+rVV10", "program": "dft", "energy_above_hull_meV_per_atom": 58, "magnetic_order": "none"}, "notes_on_the_results": {"notes": ["Miller's ratio is the powder's d over the cube of the mean linear susceptibility. The run bounds its own numerical error at 0.31 pm/V in an entry of d.", "The remaining notes are on the crystal's structure and ground state.", "The crystal's relaxation began in space group P2_1 with 4 atoms in the primitive cell, and ended within 0.03 Å of the higher symmetry of space group Cmc2_1."]}, "run_times": {"this_property": ["r²SCAN DFPT Raman tensors and χ⁽²⁾ with their ground state (4 atoms, 72 k-points, 576-point k-mesh for the density and further k-points of its own for the field's response): 3.5 min on 16 vCPUs (AMD EPYC)."]}}